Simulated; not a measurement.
{"series": "Capture at the (0/-1) level of defects on a site of C in diamond", "what_changes": "the atom that is put in", "about": "These values are gathered from the members' own records, and the series may have further members that aren't given here. A pair of members is compared in the methods that have both. The methods disagree on it if two put it in opposite orders, each by more than any stated margin, and it's otherwise too close to tell if one is within that margin. Signs are counted likewise. A percentage is null where the mean size is within the margin. Agreement between methods doesn't show that they're right.", "quantities": [{"quantity": "the level above the valence band, in eV", "methods_and_checks": ["DFT, in supercells of 120 to 224 sites, with the screened hybrid HSE06, r²SCAN with 1/ε∞ of exact exchange (DD-r²SCAN), the middle-range hybrid HISS and plain r²SCAN. Each has its own band edges and its own curves, along the line between the two charges' minima. A small v is a vacancy. HSE06's levels passed their lab check, missing 55 measured ones, mostly in Si, Ge and GaN, by 0.13 eV on average (10% of the gap), while HISS's and r²SCAN's failed it. HSE06's differences within a host missed by 0.14 eV, nearly their own mean size, its only three in oxides were about 0.4 eV too shallow, and no gate oxide or silicon nitride was checked."], "members": [{"member": "Li_C", "note": "Its own record has further notes.", "HSE06": 2.36, "DD-r²SCAN": 2.55, "HISS": 2.77, "r²SCAN": 1.88}, {"member": "Be_C", "note": "Its own record has further notes.", "HSE06": 1.05, "DD-r²SCAN": 1.17, "HISS": 1.25, "r²SCAN": 0.73}, {"member": "N_C", "HSE06": 4.59, "DD-r²SCAN": 4.81, "HISS": 5.1, "r²SCAN": 4.04}, {"member": "O_C", "note": "Its own record has further notes.", "HSE06": 4.12, "DD-r²SCAN": 4.36, "HISS": 4.69, "r²SCAN": 3.56}, {"member": "F_C", "note": "Its own record has further notes.", "HSE06": 3.49, "DD-r²SCAN": 3.79, "HISS": 4.19, "r²SCAN": 2.96}, {"member": "Na_C", "note": "Its own record has further notes.", "HSE06": 3.29, "DD-r²SCAN": 3.43, "HISS": 3.64, "r²SCAN": 2.79}, {"member": "Mg_C", "note": "Its own record has further notes.", "HSE06": 2.1, "DD-r²SCAN": 2.24, "HISS": 2.38, "r²SCAN": 1.67}, {"member": "Al_C", "note": "Its own record has further notes.", "HSE06": 0.9, "DD-r²SCAN": 1.01, "HISS": 1.09}, {"member": "S_C", "note": "Its own record has further notes. It's outside the gap in r²SCAN.", "HSE06": 5.21, "DD-r²SCAN": 5.3, "HISS": 5.83, "r²SCAN": 4.43}, {"member": "Cl_C", "note": "Its own record has further notes.", "HSE06": 3.97, "DD-r²SCAN": 4.2, "HISS": 4.55, "r²SCAN": 3.42}, {"member": "Sc_C", "note": "Its own record has further notes.", "HSE06": 2.02, "DD-r²SCAN": 2.16, "HISS": 2.31}, {"member": "Ti_C", "HSE06": 4.16, "DD-r²SCAN": 4.27, "HISS": 4.42, "r²SCAN": 3.69}, {"member": "V_C", "HSE06": 3.0, "DD-r²SCAN": 3.05, "HISS": 3.3, "r²SCAN": 2.51}, {"member": "Cr_C", "HSE06": 4.1, "DD-r²SCAN": 4.33, "HISS": 4.44, "r²SCAN": 3.64}, {"member": "Mn_C", "HSE06": 3.08, "DD-r²SCAN": 3.22, "HISS": 3.42, "r²SCAN": 2.57}, {"member": "Fe_C", "note": "Its own record has further notes.", "HSE06": 3.96, "DD-r²SCAN": 4.08, "HISS": 4.21, "r²SCAN": 3.6}, {"member": "Co_C", "note": "Its own record has further notes.", "HSE06": 3.26, "DD-r²SCAN": 3.38, "HISS": 3.5, "r²SCAN": 2.96}, {"member": "Ni_C", "note": "Its own record has further notes.", "HSE06": 2.56, "DD-r²SCAN": 2.64, "HISS": 2.79, "r²SCAN": 2.25}, {"member": "Cu_C", "HSE06": 2.7, "DD-r²SCAN": 2.87, "HISS": 3.05, "r²SCAN": 2.28}, {"member": "Zn_C", "note": "Its own record has further notes.", "HSE06": 1.94, "DD-r²SCAN": 2.08, "HISS": 2.2}, {"member": "Ga_C", "note": "Its own record has further notes.", "HSE06": 1.0, "DD-r²SCAN": 1.13, "HISS": 1.2}, {"member": "Se_C", "note": "Its own record has further notes. It's outside the gap in r²SCAN.", "HSE06": 5.21, "DD-r²SCAN": 5.33, "HISS": 5.84, "r²SCAN": 4.57}, {"member": "Y_C", "note": "Its own record has further notes.", "HSE06": 2.37, "DD-r²SCAN": 2.5, "HISS": 2.68, "r²SCAN": 1.91}, {"member": "Zr_C", "HSE06": 4.86, "DD-r²SCAN": 4.97, "HISS": 5.34, "r²SCAN": 4.23}, {"member": "Nb_C", "HSE06": 3.68, "DD-r²SCAN": 3.75, "HISS": 4.13, "r²SCAN": 3.08}, {"member": "Mo_C", "HSE06": 4.04, "DD-r²SCAN": 4.27, "HISS": 4.55, "r²SCAN": 3.54}, {"member": "Tc_C", "HSE06": 2.97, "DD-r²SCAN": 3.13, "HISS": 3.45, "r²SCAN": 2.44}, {"member": "Ru_C", "note": "It's outside the gap in r²SCAN.", "HSE06": 4.91, "DD-r²SCAN": 5.07, "HISS": 5.35, "r²SCAN": 4.39}, {"member": "Rh_C", "note": "Its own record has further notes.", "HSE06": 4.2, "DD-r²SCAN": 4.41, "HISS": 4.59, "r²SCAN": 3.77}, {"member": "Pd_C", "note": "Its own record has further notes.", "HSE06": 3.46, "DD-r²SCAN": 3.57, "HISS": 3.79, "r²SCAN": 3.0}, {"member": "Ag_C", "note": "Its own record has further notes.", "HSE06": 3.34, "DD-r²SCAN": 3.56, "HISS": 3.75, "r²SCAN": 2.9}, {"member": "Cd_C", "HSE06": 2.52, "DD-r²SCAN": 2.7, "HISS": 2.85, "r²SCAN": 2.14}, {"member": "In_C", "HSE06": 1.62, "DD-r²SCAN": 1.79, "HISS": 1.88, "r²SCAN": 1.27}, {"member": "Hf_C", "note": "It's outside the gap in r²SCAN.", "HSE06": 5.02, "DD-r²SCAN": 5.16, "HISS": 5.53, "r²SCAN": 4.38}, {"member": "W_C", "HSE06": 4.28, "DD-r²SCAN": 4.49, "HISS": 4.81, "r²SCAN": 3.74}, {"member": "Re_C", "HSE06": 3.23, "DD-r²SCAN": 3.37, "HISS": 3.73, "r²SCAN": 2.66}, {"member": "Os_C", "note": "It's outside the gap in r²SCAN.", "HSE06": 5.07, "DD-r²SCAN": 5.25, "HISS": 5.55, "r²SCAN": 4.54}, {"member": "Ir_C", "HSE06": 4.3, "DD-r²SCAN": 4.52, "HISS": 4.74, "r²SCAN": 3.86}, {"member": "Au_C", "HSE06": 3.45, "DD-r²SCAN": 3.66, "HISS": 3.86, "r²SCAN": 3.02}, {"member": "Hg_C", "note": "Its own record has further notes.", "HSE06": 2.74, "DD-r²SCAN": 2.93, "HISS": 3.09, "r²SCAN": 2.34}]}, {"quantity": "the mean of the two charges' relaxation energies, in eV", "methods_and_checks": ["DFT, in supercells of 120 to 224 sites, with the screened hybrid HSE06, r²SCAN with 1/ε∞ of exact exchange (DD-r²SCAN), the middle-range hybrid HISS and plain r²SCAN. Each has its own band edges and its own curves, along the line between the two charges' minima. A small v is a vacancy. These missed their lab check: 20 in HSE06, mostly in GaN, were too large by 0.17 eV on average (53% of their mean), as an offset and not a factor, though changes within a host were good to 28%."], "members": [{"member": "Li_C", "note": "Its own record has further notes.", "HISS": 0.28, "r²SCAN": 0.16}, {"member": "Be_C", "note": "Its own record has further notes.", "HSE06": 0.25, "r²SCAN": 0.16}, {"member": "N_C", "HSE06": 0.32, "DD-r²SCAN": 0.32, "r²SCAN": 0.26}, {"member": "O_C", "note": "Its own record has further notes. In HSE06, DD-r²SCAN, HISS and r²SCAN O_C(-1) changes its electronic state on the way to the conduction band, probably as its remaining hole hops to the carrier's atom.", "DD-r²SCAN": 0.19, "HISS": 0.26, "r²SCAN": 0.1}, {"member": "F_C", "note": "Its own record has further notes.", "HSE06": 0.08, "DD-r²SCAN": 0.08, "HISS": 0.1, "r²SCAN": 0.07}, {"member": "Na_C", "note": "Its own record has further notes.", "DD-r²SCAN": 0.15, "HISS": 0.17, "r²SCAN": 0.06}, {"member": "Mg_C", "note": "Its own record has further notes.", "DD-r²SCAN": 0.16, "HISS": 0.19, "r²SCAN": 0.05}, {"member": "Al_C", "note": "Its own record has further notes. r²SCAN's rests on an extended curve.", "DD-r²SCAN": 0.24, "HISS": 0.3, "r²SCAN": 0.08}, {"member": "S_C", "note": "Its own record has further notes.", "HSE06": 0.21, "DD-r²SCAN": 0.23, "HISS": 0.3, "r²SCAN": 0.17}, {"member": "Cl_C", "note": "Its own record has further notes.", "HSE06": 0.45, "DD-r²SCAN": 0.45, "HISS": 0.49}, {"member": "Sc_C", "note": "Its own record has further notes.", "HSE06": 0.46, "DD-r²SCAN": 0.49, "HISS": 0.39}, {"member": "Ti_C", "HSE06": 0.43, "DD-r²SCAN": 0.43, "HISS": 0.44, "r²SCAN": 0.39}, {"member": "V_C", "HSE06": 0.05, "DD-r²SCAN": 0.05, "HISS": 0.06, "r²SCAN": 0.04}, {"member": "Cr_C", "HSE06": 0.03, "DD-r²SCAN": 0.03, "HISS": 0.03, "r²SCAN": 0.03}, {"member": "Mn_C", "HSE06": 0.03, "DD-r²SCAN": 0.03, "HISS": 0.03, "r²SCAN": 0.04}, {"member": "Fe_C", "note": "Its own record has further notes.", "HSE06": 0.24, "DD-r²SCAN": 0.25, "HISS": 0.29}, {"member": "Co_C", "note": "Its own record has further notes.", "HSE06": 0.23, "DD-r²SCAN": 0.24, "HISS": 0.25}, {"member": "Ni_C", "note": "Its own record has further notes.", "r²SCAN": 0.17}, {"member": "Cu_C", "DD-r²SCAN": 0.19, "r²SCAN": 0.17}, {"member": "Zn_C", "note": "Its own record has further notes.", "HSE06": 0.16, "DD-r²SCAN": 0.17, "HISS": 0.19}, {"member": "Ga_C", "note": "Its own record has further notes. r²SCAN's rests on an extended curve.", "HSE06": 0.23, "DD-r²SCAN": 0.24, "HISS": 0.29}, {"member": "Se_C", "note": "Its own record has further notes. r²SCAN's rests on an extended curve.", "DD-r²SCAN": 0.24, "HISS": 0.34, "r²SCAN": 0.29}, {"member": "Y_C", "note": "Its own record has further notes.", "HSE06": 0.43, "HISS": 0.4, "r²SCAN": 0.4}, {"member": "Zr_C", "note": "r²SCAN's rests on an extended curve.", "HSE06": 0.39, "DD-r²SCAN": 0.37, "r²SCAN": 0.31}, {"member": "Nb_C", "HSE06": 0.05, "DD-r²SCAN": 0.05, "HISS": 0.06, "r²SCAN": 0.05}, {"member": "Mo_C", "HSE06": 0.03, "DD-r²SCAN": 0.03, "HISS": 0.03, "r²SCAN": 0.03}, {"member": "Tc_C", "HSE06": 0.03, "DD-r²SCAN": 0.03, "HISS": 0.03, "r²SCAN": 0.03}, {"member": "Ru_C", "HSE06": 0.31, "DD-r²SCAN": 0.32, "r²SCAN": 0.23}, {"member": "Rh_C", "note": "Its own record has further notes.", "HSE06": 0.3, "DD-r²SCAN": 0.31, "HISS": 0.34, "r²SCAN": 0.26}, {"member": "Pd_C", "note": "Its own record has further notes.", "HSE06": 0.21, "DD-r²SCAN": 0.21, "HISS": 0.23, "r²SCAN": 0.19}, {"member": "Ag_C", "note": "Its own record has further notes."}, {"member": "Cd_C", "r²SCAN": 0.09}, {"member": "In_C", "DD-r²SCAN": 0.19, "HISS": 0.21}, {"member": "Hf_C", "note": "r²SCAN's rests on an extended curve.", "DD-r²SCAN": 0.34, "HISS": 0.38}, {"member": "W_C", "HSE06": 0.03, "DD-r²SCAN": 0.03, "HISS": 0.03, "r²SCAN": 0.03}, {"member": "Re_C", "HSE06": 0.03, "DD-r²SCAN": 0.03, "HISS": 0.03, "r²SCAN": 0.03}, {"member": "Os_C", "HSE06": 0.29, "DD-r²SCAN": 0.29, "HISS": 0.32, "r²SCAN": 0.19}, {"member": "Ir_C", "HSE06": 0.24, "DD-r²SCAN": 0.24, "HISS": 0.26}, {"member": "Au_C", "HISS": 0.19, "r²SCAN": 0.16}, {"member": "Hg_C", "note": "Its own record has further notes.", "HISS": 0.15}]}, {"quantity": "the classical barrier to capturing an electron, in eV, where the level is in the gap and the curves give one under 2.5", "methods_and_checks": ["DFT, in supercells of 120 to 224 sites, with the screened hybrid HSE06, r²SCAN with 1/ε∞ of exact exchange (DD-r²SCAN), the middle-range hybrid HISS and plain r²SCAN. Each has its own band edges and its own curves, along the line between the two charges' minima. A small v is a vacancy. These missed their lab check: half of 16 in HSE06 were 0.12 to 2.3 eV where the measured activation energy is under 0.09, so a high one doesn't show that the real capture is slow."], "members": [{"member": "Li_C", "note": "Its own record has further notes. HSE06's is over 2.5."}, {"member": "Be_C", "note": "Its own record has further notes. HSE06's is over 2.5."}, {"member": "N_C", "note": "DD-r²SCAN's and HISS's rest on an extended curve.", "r²SCAN": 0.0}, {"member": "O_C", "note": "Its own record has further notes. HSE06's is over 2.4. In HSE06 O_C(-1) changes its electronic state on the way to the conduction band, probably as its remaining hole hops to the carrier's atom."}, {"member": "F_C", "note": "Its own record has further notes. HSE06's is over 2.5."}, {"member": "Na_C", "note": "Its own record has further notes. HSE06's is over 2.5."}, {"member": "Mg_C", "note": "Its own record has further notes. HSE06's is over 2.5."}, {"member": "Al_C", "note": "Its own record has further notes. HSE06's is over 2.5."}, {"member": "S_C", "note": "Its own record has further notes. DD-r²SCAN's rests on an extended curve.", "HSE06": 0.02, "DD-r²SCAN": 0.01, "HISS": 0.01}, {"member": "Cl_C", "note": "Its own record has further notes. HSE06's, HISS's and r²SCAN's rest on an extended curve."}, {"member": "Sc_C", "note": "Its own record has further notes. HSE06's is over 2.5."}, {"member": "Ti_C", "note": "HSE06's, DD-r²SCAN's and r²SCAN's rest on an extended curve.", "r²SCAN": 0.0}, {"member": "V_C", "note": "HSE06's is over 2.5."}, {"member": "Cr_C", "note": "HSE06's is over 2.5."}, {"member": "Mn_C", "note": "HSE06's is over 2.5."}, {"member": "Fe_C", "note": "Its own record has further notes. HSE06's, DD-r²SCAN's, HISS's and r²SCAN's rest on an extended curve."}, {"member": "Co_C", "note": "Its own record has further notes. HSE06's is over 2.5."}, {"member": "Ni_C", "note": "Its own record has further notes. HSE06's is over 2.5."}, {"member": "Cu_C", "note": "HSE06's is over 2.5."}, {"member": "Zn_C", "note": "Its own record has further notes. HSE06's is over 2.5."}, {"member": "Ga_C", "note": "Its own record has further notes. HSE06's is over 2.5."}, {"member": "Se_C", "note": "Its own record has further notes.", "HSE06": 0.02, "DD-r²SCAN": 0.01, "HISS": 0.01}, {"member": "Y_C", "note": "Its own record has further notes. HSE06's is over 2.5."}, {"member": "Zr_C", "HSE06": 0.03, "DD-r²SCAN": 0.0, "HISS": 0.0}, {"member": "Nb_C", "note": "HSE06's is over 2.5."}, {"member": "Mo_C", "note": "HSE06's is over 2.5."}, {"member": "Tc_C", "note": "HSE06's is over 2.5."}, {"member": "Ru_C", "note": "HSE06's, DD-r²SCAN's and HISS's rest on an extended curve.", "HSE06": 0.02, "DD-r²SCAN": 0.07}, {"member": "Rh_C", "note": "Its own record has further notes. HSE06's is not found, as the level stops moving."}, {"member": "Pd_C", "note": "Its own record has further notes. HSE06's is over 2.5."}, {"member": "Ag_C", "note": "Its own record has further notes. HSE06's is over 2.5."}, {"member": "Cd_C", "note": "HSE06's is over 2.5."}, {"member": "In_C", "note": "HSE06's is over 2.5."}, {"member": "Hf_C", "note": "DD-r²SCAN's rests on an extended curve.", "HSE06": 0.08, "DD-r²SCAN": 0.04, "HISS": 0.03}, {"member": "W_C", "note": "HSE06's is over 2.5."}, {"member": "Re_C", "note": "HSE06's is over 2.5."}, {"member": "Os_C", "note": "DD-r²SCAN's and HISS's rest on an extended curve.", "HSE06": 0.0, "DD-r²SCAN": 0.01, "HISS": 0.05}, {"member": "Ir_C", "note": "HSE06's is not found, as too few points count. HISS's and r²SCAN's rest on an extended curve.", "r²SCAN": 0.09}, {"member": "Au_C", "note": "HSE06's is over 2.5."}, {"member": "Hg_C", "note": "Its own record has further notes. HSE06's is over 2.5."}]}, {"quantity": "the classical barrier to capturing a hole, in eV, where the level is in the gap and the curves give one under 2.5"}]}